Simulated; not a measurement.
{"formula": "Co3FeO8", "space_group": "Cc", "property": "electric field gradients and quadrupole couplings", "method": {"name": "r²SCAN+U (U = 2.3 eV on Co and 2.5 eV on Fe)", "program": "dft", "known_error": "In our tests on 74 crystals, none a known magnet or with a U, 83 quadrupole couplings lay typically 10% from the measured ones, but small ones can be far off, and in four salts with nearly degenerate d orbitals Fe's Mössbauer splittings were mostly 1.6 to 3 times too large."}, "notes": ["The gradients are for atoms at rest. Vzz is the tensor's principal value of largest size. A coupling is the size of eQVzz/h, for the isotope's tabulated quadrupole moment Q (Stone, IAEA, INDC(NDS)-0833, 2021). A site's number counts its element's sites in the structure's order.", "The gradients are those of the magnetic state, whose order, uneven filling of the orbitals or slight distortion can give a site a gradient or an asymmetry that the structure's symmetry forbids. Where it makes a site's atoms differ, the largest is given. An NQR line leaves out the hyperfine field of that order, which would split it.", "The remaining notes are on the crystal's structure and ground state.", "In our tests on oxides, the gap in r²SCAN with a U missed measured ones by 0.5 eV on average, and was about as often too wide as too narrow.", "r²SCAN+U can choose the wrong magnetic order, or give one to a crystal that really has none.", "With a U, an order of the d orbitals can distort a crystal far more than it really does."], "caution": "Some of these results are doubtful; see the notes after them.", "values": {"sites": {"Co1": {"Vzz_1e21_V_per_m2": -15.7, "asymmetry": 0.1, "Vzz_axis": "towards a neighbouring O", "isotope": "59Co", "quadrupole_coupling_size_MHz": 159, "highest_NQR_line_MHz": 34.1}, "Co2": {"Vzz_1e21_V_per_m2": 13.6, "asymmetry": 0.21, "Vzz_axis": "along c", "isotope": "59Co", "quadrupole_coupling_size_MHz": 138, "highest_NQR_line_MHz": 29.4}, "Co3": {"Vzz_1e21_V_per_m2": -15.8, "asymmetry": 0.14, "Vzz_axis": "towards a neighbouring O", "isotope": "59Co", "quadrupole_coupling_size_MHz": 161, "highest_NQR_line_MHz": 34.4}, "Fe": {"Vzz_1e21_V_per_m2": -1.77, "asymmetry": 0.29}, "O1": {"Vzz_1e21_V_per_m2": -7.5, "asymmetry": 0.06, "isotope": "17O", "quadrupole_coupling_size_MHz": 4.64, "highest_NQR_line_MHz": 1.39}, "O2": {"Vzz_1e21_V_per_m2": -6.39, "asymmetry": 0.59, "isotope": "17O", "quadrupole_coupling_size_MHz": 3.96, "highest_NQR_line_MHz": 1.12}, "O3": {"Vzz_1e21_V_per_m2": -3.25, "asymmetry": 0.63, "isotope": "17O", "quadrupole_coupling_size_MHz": 2.01, "highest_NQR_line_MHz": 0.567}, "O4": {"Vzz_1e21_V_per_m2": -2.88, "asymmetry": 0.48, "isotope": "17O", "quadrupole_coupling_size_MHz": 1.78, "highest_NQR_line_MHz": 0.513}, "O5": {"Vzz_1e21_V_per_m2": -3.66, "asymmetry": 0.86, "isotope": "17O", "quadrupole_coupling_size_MHz": 2.26, "highest_NQR_line_MHz": 0.613}, "O6": {"Vzz_1e21_V_per_m2": -7.82, "asymmetry": 0.23, "isotope": "17O", "quadrupole_coupling_size_MHz": 4.84, "highest_NQR_line_MHz": 1.44}, "O7": {"Vzz_1e21_V_per_m2": -4.32, "asymmetry": 0.86, "isotope": "17O", "quadrupole_coupling_size_MHz": 2.67, "highest_NQR_line_MHz": 0.722}, "O8": {"Vzz_1e21_V_per_m2": -7.53, "asymmetry": 0.45, "isotope": "17O", "quadrupole_coupling_size_MHz": 4.66, "highest_NQR_line_MHz": 1.35}}}, "structure": {"cell": {"a": 5.55, "b": 9.666, "c": 8.779, "beta": 91.7}, "sites": [["Co", "4a", 0, 0.0824, 0], ["Co", "4a", 0.0044, 0.4148, 0.4942], ["Co", "4a", 0.2461, 0.1673, 0.4991], ["Fe", "4a", 0.2505, 0.332, 0.2163], ["O", "4a", 0.0135, 0.0798, 0.6069], ["O", "4a", 0.0206, 0.2561, 0.3776], ["O", "4a", 0.2483, 0.0009, 0.8911], ["O", "4a", 0.2495, 0.3347, 0.6073], ["O", "4a", 0.2488, 0.4814, 0.3752], ["O", "4a", 0.2515, 0.1613, 0.1065], ["O", "4a", 0.4653, 0.261, 0.3759], ["O", "4a", 0.4979, 0.0842, 0.6044]], "relaxed_in": "r²SCAN+U (U = 2.3 eV on Co and 2.5 eV on Fe)", "starting_structure": "a calculated one from the Materials Project"}, "ground_state": {"method": "r²SCAN+U", "program": "dft", "energy_above_hull_meV_per_atom": 206, "magnetic_order": "ferrimagnetic", "kind_of_order_is_decided_in_this_method": false}, "notes_on_the_results": {"notes": ["By Löwdin's projections, Co1's d orbitals hold 7.11 electrons, and dxy + dx²−y² − (dxz + dyz)/2 − dz² is −0.53, with z along the axis of Vzz; Co2's d orbitals hold 7.06 electrons, and dxy + dx²−y² − (dxz + dyz)/2 − dz² is +0.39, with z along the axis of Vzz; Co3's d orbitals hold 7.10 electrons, and dxy + dx²−y² − (dxz + dyz)/2 − dz² is −0.53, with z along the axis of Vzz. These counts move charge from anions to cations, so they compare only between sites with like neighbours, and to about 0.03 electron. A positive imbalance makes Vzz more positive, but uneven p orbitals, which aren't counted, often outweigh it.", "Where the asymmetry is near 1, Vzz's sign and axis say little.", "The remaining notes are on the crystal's structure and ground state.", "The crystal's relaxation began in space group P6_3mc with 24 atoms in the primitive cell, and didn't keep that symmetry.", "The magnetic order is undecided, since the states that were compared may fill their orbitals differently.", "The electrons with a U may settle in several states, and this is the lowest that a search found in this cell."]}, "run_times": {"this_property": ["r²SCAN+U single point with electric field gradients (24 atoms, 600 k-points, spin-polarised): 4.5 min on 16 vCPUs (AMD EPYC).", "r²SCAN+U single point (24 atoms, 600 k-points, spin-polarised): 5.5 min on 16 vCPUs (AMD EPYC).", "Together these used 2.7 vCPU-hours."]}}